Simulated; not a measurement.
{"formula": "ZrS2", "space_group": "R-3m", "property": "point defect", "of": {"defect": "F on S's site", "site": ["S", "6c", 0, 0, 0.2104]}, "method": {"name": "DD-RSH-CAM supercell at one k-point, with the atoms held where r²SCAN+rVV10 left them after a search in PBEsol, and corrected for its size", "program": "VASP 6.6.1, with our DFT code for the band gap and the permittivities, and pydefect 0.10.1 for the correction", "known_error": "Seventeen donors' levels were 0.19 eV from measured ones on average, but the six deeper than 0.1 eV were 0.4 off and the worst 1.7."}, "notes": ["Charges from +1 to −1 were calculated, in a supercell of 48 atoms whose images lie 9.7 Å apart. There, at one mean-value k-point, away from Γ, VASP relaxed eleven defect structures with PBEsol, and then, with r²SCAN+rVV10, the best at each charge that the defect held. A relaxation stops, often at its first step in the second functional, once it is predicted to gain under 4 meV more in the first or 8 meV in the second, and that gain is counted. One that runs out of steps may have up to 50 meV left. The size correction (after Kumagai and Oba) uses a static permittivity of 6 to 43 by axis. Of two sites it is on the one that is lowest at a charge of +1, by 0.04 eV in PBEsol. Its other charges were started only there, and on another site its levels may differ.", "The remaining notes are on the crystal's structure and ground state.", "The gap in r²SCAN+rVV10 is typically 20 to 30% too narrow, by our tests."], "caution": "Some of these results are doubtful; see the notes after them.", "values": {"stable_charges": null, "transition_levels": null}, "structure": {"cell": {"a": 3.676, "c": 35.553}, "sites": [["Zr", "6c", 0, 0, 0.0824], ["S", "6c", 0, 0, 0.2104], ["S", "6c", 0, 0, 0.3752]], "relaxed_in": "r²SCAN+rVV10", "starting_structure": "a calculated one from the Alexandria database"}, "ground_state": {"method": "r²SCAN+rVV10", "program": "our DFT code", "energy_above_hull_meV_per_atom": 0, "magnetic_order": "none"}, "notes_on_the_results": {"notes": ["VASP then ran DD-RSH-CAM on two of the defect's structures and on the perfect cell, with the atoms held. Those are the states that were stable in r²SCAN or might become so, and the hybrid hasn't tested any other charge. The valence-band top is the perfect cell's highest level, moved by r²SCAN's step from its k-point to the true top, and the gap of 1.8 eV is DD-RSH-CAM's by our DFT code. DD-RSH-CAM's share of exact exchange falls from 100% at short range to 13% at long range, which is the inverse of the crystal's electronic permittivity, and is half way between at 0.4 Å. Where a band edge is made of d levels whose shell isn't full, DD-RSH-CAM's gap can be far too wide: by 1 to 3 eV in the monoxides from MnO to NiO (Liu et al., 2020, J. Phys.: Condens. Matter 32, 015502). In our tests it is 0.7 eV too wide in TiO₂, whose shell is empty, and in LiCoO₂, whose cobalt has no moment, it is 6.5 eV where HSE06 gives 4.2.", "Its levels in DD-RSH-CAM aren't settled, since at a charge of 0 a carrier has a wide orbital, which in so small a cell gains up to 0.2 eV too much by exchange with itself.", "Counting from the valence-band top, the study from r²SCAN+rVV10's energies, in HSE06's gap of 1.6 eV, has (+1/0) shallow, about 0.017 eV from the conduction-band bottom by a hydrogen-like model.", "These further numbers aren't settled. By DD-RSH-CAM's own states, at +1 and 0, (+1/0) lies 0.10 eV below the conduction-band bottom. The energy of so spread an electron depends on the cell. At its one k-point, the perfect crystal's lowest empty level lies 0.25 eV above the conduction-band bottom, and the electron gains up to 0.22 eV by exchange with itself."]}, "run_times": {"this_property": ["Our DFT code, r²SCAN DFPT permittivity and Born charges with their ground state (6 atoms, 121 k-points, 392-point k-mesh for the density and further k-points of its own for the field's response): 46 s on 4 vCPUs (AMD EPYC).", "Our DFT code, RPA@r²SCAN dielectric matrix at one q-point with its ground state (6 atoms, 16 k-points, 1,245 empty bands, 150 eV screening cutoff): 23 s on 16 vCPUs (Intel Xeon).", "Our DFT code, DD-RSH-CAM single point (6 atoms, 121 k-points): 36 s on 16 vCPUs (Intel Xeon).", "Our DFT code, DD-RSH-CAM's screened stand-in single point with band energies, 2 runs (6 atoms, 121 k-points): 60 s (bands at 2 k-points) and 61 s (bands at 1 k-point) on 16 vCPUs (Intel Xeon).", "Our DFT code, r²SCAN single point, 2 runs (6 atoms): 6 s (100 k-points) and 7 s (338 k-points) on 4 vCPUs (AMD EPYC).", "Our DFT code, r²SCAN single point with band energies, 3 runs (6 atoms, 100 k-points): from 5 s (bands at 8 k-points) to 9 s (bands at 61 k-points) on 4 vCPUs (AMD EPYC), summing to 20 s.", "Our DFT code, HSE06 single point with band energies, 2 runs (6 atoms, 121 k-points): 61 s (bands at 1 k-point) and 64 s (bands at 2 k-points) on 16 vCPUs (Intel Xeon).", "Our DFT code, r²SCAN single point with band energies (6 atoms, 128 k-points, bands at 4 k-points): 9 s on 4 vCPUs (Intel Xeon).", "Our DFT code, r²SCAN DFPT Γ-point phonons, permittivity and Born charges with their ground state (6 atoms, 121 k-points, 392-point k-mesh for the density and further k-points of its own for the field's response): 33 s on 16 vCPUs (Intel Xeon).", "pydefect, finite-size charge corrections, 13 runs: 2 to 4 s each on 4 vCPUs (Intel Xeon), summing to 30 s.", "Its runs, timed or not, include those on the perfect crystal, and the semilocal search for the defect's structures."]}}